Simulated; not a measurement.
{"formula": "LaYbO3", "space_group": "Pnma", "property": "dielectric response", "method": {"name": "r²SCAN finite displacements for the vibrations and the Born charges, by forces and Berry phases, and HSE06 perturbation theory for the electronic permittivity, at 0 K, in its magnetic order and averaged over that order's domains", "program": "dft", "known_error": "In our tests of this method on magnetic insulators in which HSE06 gave a value, most of them with a U, the electronic permittivity was typically 5% from the measured one (12 crystals, whose mean errors reached 10%), and the static one typically 7% (15, many measured at room temperature, whose mean errors reached 21%)."}, "notes": ["Perturbation theory here doesn't take r²SCAN with spin, so the electronic permittivity is HSE06's, on the same structure.", "The indices and the reflectance, at normal incidence, hold well below the gap and above the vibrations, and the polarisability is by Clausius and Mossotti's relation. A single permittivity is a mean over directions, and the single index and the reflectance follow from the mean electronic permittivity. The principal indices are listed lowest first, and the birefringence is their spread.", "Tensors have x along a and y in the plane of a and b, and a Born tensor is that of the atom at its site's listed position, with a row for each direction of the field. An element's sites are numbered in the structure's order.", "The listed frequencies are harmonic, at Γ and transverse, with each degenerate set given once. Stability away from Γ wasn't calculated.", "The values leave out spin–orbit coupling.", "The remaining notes are on the crystal's structure and ground state.", "r²SCAN binds trivalent Yb too weakly, by about 0.6 eV for each Yb atom beyond its usual error, and divalent YbCl₂ by 0.4, in our tests against measurement. It also puts Yb's filled 4f levels too high, which narrows the gap of a compound of divalent Yb or closes it.", "Beside the open 4f shell of trivalent Ce, Eu or Yb, the gap in r²SCAN usually opens at the 4f levels, and was 4 to 8 times too narrow in our tests on five oxides.", "With spin–orbit coupling a gap in r²SCAN is usually too narrow, so it needn't be nearer the real one than the gap without.", "r²SCAN can choose the wrong magnetic order, or give one to a crystal that really has none."], "caution": "Some of these results are doubtful; see the notes after them.", "values": {"static_permittivity": 29.7, "electronic_permittivity": 4.08, "ionic_permittivity": 25.6, "refractive_index": 2.02, "principal_refractive_indices": [1.99, 2.03, 2.042], "birefringence": 0.052, "reflectance_below_the_gap": 0.114, "electronic_polarisability_Å3_per_formula_unit": 8.93, "static_permittivity_tensor": [[25.8, 0, 0], [0, 34.8, 0], [0, 0, 28.4]], "electronic_permittivity_tensor": [[4.12, 0, 0], [0, 3.96, 0], [0, 0, 4.17]], "born_charges_e": [{"site": "La", "mean": 4.17, "tensor": [[4.3, 0, 0.19], [0, 3.78, 0], [0.35, 0, 4.41]]}, {"site": "Yb", "mean": 3.75, "tensor": [[3.76, -0.18, 0.16], [-0.14, 3.69, 0.2], [0.11, 0.14, 3.81]]}, {"site": "O1", "mean": -2.66, "tensor": [[-2.31, 0, -0.44], [0, -2.89, 0], [-0.48, 0, -2.8]]}, {"site": "O2", "mean": -2.63, "tensor": [[-2.88, 0.27, 0.3], [0.31, -2.29, 0.13], [0.3, 0.1, -2.71]]}], "infrared_active_frequencies_cm-1": [78, 83, 88, 114, 127, 137, 143, 154, 166, 198, 202, 207, 219, 226, 242, 294, 299, 325, 338, 424, 436, 438, 445, 465, 482], "permittivity_that_each_adds": [0.75, 4.83, 0.43, 1.56, 3.07, 1.6, 0.28, 0.32, 1.19, 0.74, 1.45, 0.48, 1.13, 3.17, 0.18, 0.0, 1.77, 1.52, 0.28, 0.17, 0.01, 0.04, 0.41, 0.06, 0.11], "other_optical_frequencies_cm-1": [75, 100, 103, 106, 110, 111, 112, 119, 146, 165, 168, 179, 202, 245, 254, 264, 297, 309, 332, 362, 375, 381, 398, 400, 438, 452, 461, 466, 486, 559, 610, 611], "highest_polar_longitudinal_frequency_cm-1": 612}, "measured": ["The measured static permittivity is about 26, at room temperature (quoted by Wikipedia).", "A static permittivity can change greatly with temperature where a phonon is soft.", "Measured: static permittivity 26 (polycrystal, 97% dense, 295 K, microwave).", "Measured: static permittivity 26 (ceramic, at 7 GHz)."], "structure": {"cell": {"a": 6.015, "b": 8.406, "c": 5.835}, "sites": [["La", "4c", 0.0491, 0.25, 0.4845], ["Yb", "4a", 0, 0, 0], ["O", "4c", 0.4452, 0.25, 0.6225], ["O", "8d", 0.1975, 0.5658, 0.6966]], "relaxed_in": "r²SCAN", "starting_structure": "a calculated one from the Materials Project"}, "ground_state": {"method": "r²SCAN", "program": "dft", "energy_above_hull_meV_per_atom": 0, "magnetic_order": "ferromagnetic", "kind_of_order_is_decided_in_this_method": false}, "notes_on_the_results": {"notes": ["Of the 25.6 that the ions add to the mean permittivity, 4.83 comes from the vibration at 83 cm⁻¹ (kinetic energy 47% Yb, 41% O and 11% La), 3.17 from that at 226 cm⁻¹ (69% O, 19% Yb and 12% La) and 3.07 from that at 127 cm⁻¹ (45% La, 32% Yb and 23% O). The lowest vibration that adds 0.1 or more is at 78 cm⁻¹ (52% La and 42% Yb), and adds 0.75. The polar vibrations' mean frequency, weighted by what each adds and taken over inverse squares, is 129 cm⁻¹.", "The lowest optical vibration's kinetic energy is 45% Yb, 33% La and 22% O, and the highest one's 100% O.", "Where the gap without exact exchange is narrow or closed, as it is here, HSE06's electronic permittivity can be far off.", "The structure's symmetry forbids piezoelectricity.", "For comparison, the crystal was relaxed again and calculated wholly in PBEsol, with a U of 5.4 eV on Yb. Its volume there is 1.9% smaller. Its gap on the k-mesh is then 2.03 eV. That gives a mean electronic permittivity of 4.81 and a static one of 31.9, with the lowest vibration at 72 cm⁻¹. That relaxation, and any run in PBEsol with phonons or Berry phases, count in this record's times, but not in its values.", "The remaining notes are on the crystal's structure and ground state.", "The crystal's relaxation began in space group Pna2_1 with 20 atoms in the primitive cell, and ended within 0.03 Å of the higher symmetry of space group Pnma.", "The magnetic order is undecided, since the lowest states are too close to rank with confidence.", "The gap depends on the order: in r²SCAN and on the same k-points, another state, with opposed spins and no net moment, has a gap that is 0.10 eV wider."]}, "run_times": {"this_property": ["r²SCAN finite-difference Γ-point phonons with their ground state (20 atoms, 144 k-points, spin-polarised): 1.9 h on 16 vCPUs (Intel Xeon).", "r²SCAN single point with Berry-phase polarisation, 30 runs (20 atoms, 210 k-points, spin-polarised): 7.1 to 30 min each on 16 vCPUs (Intel Xeon), summing to 9.7 h.", "r²SCAN single point with Berry-phase polarisation (20 atoms, 210 k-points, spin-polarised): 12 min on 32 vCPUs (Intel Xeon).", "HSE06 single point (20 atoms, 36 k-points, spin-polarised): 35 min on 16 vCPUs (Intel Xeon).", "HSE06 DFPT permittivity and Born charges with their ground state (20 atoms, 36 k-points, spin-polarised): 49 min on 32 vCPUs (Intel Xeon).", "PBEsol+U single point, 4 runs (20 atoms, spin-polarised): from 32 s (24 k-points, light settings) to 3.6 min (36 k-points) on 4 vCPUs (AMD EPYC), summing to 6.4 min.", "PBEsol+U single point (20 atoms, 150 k-points, spin-polarised): 50 s on 16 vCPUs (AMD EPYC).", "PBEsol+U search for the lowest filling of the orbitals, 2 runs (20 atoms, 8 k-points, spin-polarised, light settings): 26 s to 3.1 min each on 4 vCPUs (AMD EPYC).", "PBEsol+U relaxation (20 atoms, 36 k-points, spin-polarised, 8 steps): 3.9 min on 16 vCPUs (AMD EPYC).", "PBEsol+U single point with band energies, 2 runs (20 atoms, 150 k-points, spin-polarised): 48 s (bands at 72 k-points) and 62 s (bands at 11 k-points) on 16 vCPUs (AMD EPYC).", "PBEsol+U DFPT Γ-point phonons, permittivity and Born charges with their ground state (20 atoms, 72 k-points, spin-polarised): 64 min on 16 vCPUs (Intel Xeon).", "Together these used 247 vCPU-hours."]}}